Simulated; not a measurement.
{"material": "amorphous Si₇₃C₂₇ at 2.321 g/cm³", "family": "covalent amorphous films", "design": {"base": "Si", "second": "C", "second_percent": 27, "third": null, "third_percent": 0, "fourth": null, "fourth_percent": 0, "packing": 95}, "nominal_atomic_percent": {"C": 27.0, "Si": 73.0}, "method": "One cell of this glass, which learned potentials quenched from the melt and DFT then relaxed. One cell's values scatter about the glass's. Springs hindered gas molecules from forming while it was hot, and where there is Si they also hinder any O from bonding to C or H. The density is an input. So fast a quench leaves far more dangling bonds than a real film has, and the composition may really crystallise or unmix. VASP then calculated the cells in r²SCAN+rVV10 at one k-point, without spin. A cell counts as relaxed if no force is over 0.15 eV/Å. A learned potential proposes how the ions follow a strain or a field, and directions in which it slides are pinned. That can leave one cell's modulus a fifth too high. The moduli are Voigt's averages, an upper bound. Neighbours are counted within 0.4 Å of the sum of their covalent radii but not across four-membered rings, and their means are over the atoms other than hydrogen. The mean bond length averages each kind of bond's median, and leaves out bonds to hydrogen. The formation energy is from the elements' crystals and molecules, whose runs had their own cutoff and k-meshes, with no correction. The electrons' responses are plain r²SCAN's. The spectrum is of independent electrons on a finer mesh, with the empty bands raised by HSE06's shift. The index is at 633 nm, from ε∞ in a finite field, with that spectrum's dispersion. A defect's absorption can pull a cell's index below √ε∞.", "check_against_measurements": {"summary": "Against measurements on deposited films, at their measured densities, this method's mean error, and its root-mean-square error in a change, were: Young's modulus 15% high and 31% (9 cases, and 4 with no value); index 31% high and 76% (10 cases, and 7 with no value); dielectric constant κ 4% low and 23% (13 cases, and 1 with no value). Over amorphous materials of all sorts, they were 1% high and 2% for 50 bond lengths, and 1% high and 13% for 53 coordination numbers. The index did no better than predicting no change. No formation energy or thermal conductivity was compared.", "properties": {"Young's modulus": {"bar": "missed, with an error in a change of 31%, against a bar of 22% and 143% for predicting no change", "least_change_taken_as_resolved": "37%"}, "dielectric constant κ": {"bar": "missed, with an error in a change of 23%, against a bar of 15% and 40% for predicting no change", "least_change_taken_as_resolved": "27%"}, "mean bond length": {"bar": "missed, with an error in a change of 2.7% among films, against a bar of 2% and 22% for predicting no change", "least_change_taken_as_resolved": "4%"}, "mean coordination number": {"bar": "missed, with an error in a change of 13% (15% among films), against a bar of 10% and 69% for predicting no change", "least_change_taken_as_resolved": "17%"}}, "failed": {"refractive index": "an error in a change of 76%, against a bar of 3.5% and 18% for predicting no change"}}, "atoms_in_the_cell": {"C": 27, "Si": 73}, "density_g_per_cm3": 2.321, "youngs_modulus_gpa": 135.509, "mean_coordination": 3.88, "mean_bond_length_angstrom": 2.143, "formation_energy_ev_per_atom": 0.275, "pressure_gpa": -4.9, "bulk_modulus_gpa": 66.876, "shear_modulus_gpa": 58.294, "hse06_gap_between_levels_at_gamma_ev": 0.23, "failures": ["It gave no response to a field. Its gap in r²SCAN is under 0.25 eV, which is too narrow for a finite field."], "structure_from_the_learned_potential": {"cubic_cell_side_angstrom": 11.932, "positions_angstrom": {"C": [[8.743, 11.395, 6.509], [5.37, 10.58, 1.827], [7.683, 3.654, 4.226], [5.866, 6.2, 3.466], [4.587, 3.59, 5.019], [8.078, 8.788, 7.761], [5.595, 1.719, 8.81], [2.763, 11.108, 11.775], [4.419, 0.824, 3.752], [6.041, 11.389, 10.907], [8.61, 1.895, 8.304], [6.503, 1.408, 5.97], [5.61, 3.29, 2.092], [3.603, 4.025, 7.922], [5.616, 8.077, 6.126], [2.79, 2.013, 9.993], [0.601, 11.519, 9.703], [3.503, 1.147, 6.782], [8.282, 6.287, 5.618], [5.764, 10.838, 7.538], [3.969, 1.251, 0.841], [6.375, 10.598, 4.682], [6.699, 4.189, 7.213], [7.404, 0.834, 2.98], [3.602, 11.06, 9.051], [2.586, 3.138, 2.744], [5.541, 8.536, 9.46]], "Si": [[2.803, 4.893, 2.056], [9.252, 1.752, 10.12], [2.339, 9.305, 11.408], [9.674, 3.444, 11.705], [9.731, 2.758, 6.963], [5.918, 11.693, 3.24], [2.046, 9.689, 6.018], [4.229, 6.867, 6.497], [6.859, 11.541, 6.226], [3.839, 2.223, 8.376], [3.472, 5.349, 9.342], [8.686, 7.02, 7.379], [8.772, 11.404, 2.571], [1.08, 11.553, 4.79], [3.672, 8.05, 1.171], [0.76, 8.558, 7.686], [3.949, 9.699, 2.763], [2.863, 11.68, 3.347], [4.744, 1.709, 5.407], [9.545, 0.856, 5.524], [4.868, 4.561, 6.625], [0.295, 9.741, 9.827], [4.055, 2.459, 11.381], [9.181, 11.925, 8.232], [7.721, 4.374, 10.659], [5.975, 8.916, 1.044], [0.11, 3.981, 0.015], [7.309, 5.418, 8.577], [9.246, 6.084, 2.226], [10.749, 7.888, 6.417], [6.646, 9.559, 10.733], [5.583, 6.633, 9.766], [2.691, 3.494, 4.606], [8.077, 4.428, 5.892], [2.56, 7.337, 4.954], [3.958, 6.619, 3.115], [5.002, 9.4, 4.926], [9.019, 9.561, 6.276], [5.931, 4.24, 3.7], [6.822, 7.246, 4.817], [4.634, 11.502, 0.32], [7.815, 9.445, 4.192], [4.19, 2.131, 2.423], [8.866, 3.68, 2.579], [0.535, 5.587, 2.101], [0.121, 2.383, 7.485], [5.403, 11.775, 9.16], [1.667, 4.21, 7.737], [3.73, 9.164, 9.518], [11.027, 2.623, 3.199], [7.197, 2.167, 1.655], [1.81, 1.572, 5.956], [2.729, 7.373, 8.302], [10.891, 0.302, 3.797], [9.901, 6.463, 4.572], [6.225, 9.008, 7.725], [2.324, 0.058, 10.111], [1.446, 5.277, 5.576], [3.806, 11.2, 7.199], [4.683, 4.333, 0.737], [11.301, 0.704, 9.047], [6.196, 2.503, 10.415], [7.39, 0.818, 11.483], [11.039, 6.387, 0.503], [1.824, 3.758, 10.178], [11.541, 4.758, 4.237], [6.265, 5.81, 11.859], [6.94, 6.862, 1.937], [8.706, 9.748, 9.322], [6.873, 2.305, 7.607], [2.28, 0.451, 1.173], [1.017, 2.51, 1.775], [7.675, 1.814, 4.554]]}}, "structure_relaxed_by_dft": {"cubic_cell_side_angstrom": 11.932, "positions_angstrom": {"C": [[8.737, 11.406, 6.505], [5.393, 10.572, 1.822], [7.676, 3.643, 4.217], [5.859, 6.21, 3.472], [4.588, 3.589, 5.011], [8.115, 8.8, 7.785], [5.577, 1.716, 8.811], [2.758, 11.107, 11.777], [4.434, 0.824, 3.75], [6.041, 11.388, 10.912], [8.601, 1.886, 8.326], [6.506, 1.415, 5.972], [5.608, 3.298, 2.072], [3.598, 4.022, 7.909], [5.644, 8.068, 6.141], [2.774, 2.022, 10.0], [0.586, 11.519, 9.716], [3.494, 1.147, 6.779], [8.293, 6.292, 5.617], [5.754, 10.844, 7.533], [3.977, 1.239, 0.842], [6.382, 10.627, 4.676], [6.697, 4.184, 7.214], [7.445, 0.829, 2.963], [3.594, 11.069, 9.056], [2.571, 3.13, 2.751], [5.549, 8.558, 9.462]], "Si": [[2.812, 4.894, 2.069], [9.259, 1.686, 10.146], [2.323, 9.295, 11.415], [9.651, 3.392, 11.732], [9.73, 2.778, 6.991], [5.946, 11.708, 3.221], [2.052, 9.719, 5.992], [4.253, 6.851, 6.518], [6.856, 11.552, 6.228], [3.827, 2.225, 8.371], [3.448, 5.358, 9.325], [8.707, 7.014, 7.395], [8.807, 11.355, 2.467], [1.063, 11.572, 4.785], [3.693, 8.049, 1.161], [0.763, 8.577, 7.664], [3.97, 9.691, 2.776], [2.879, 11.667, 3.362], [4.752, 1.711, 5.408], [9.559, 0.883, 5.566], [4.875, 4.548, 6.627], [0.193, 9.747, 9.804], [4.031, 2.466, 11.392], [9.187, 11.915, 8.235], [7.692, 4.397, 10.689], [5.993, 8.906, 1.038], [0.133, 3.989, 0.072], [7.316, 5.408, 8.576], [9.213, 6.093, 2.217], [10.748, 7.887, 6.413], [6.678, 9.556, 10.735], [5.573, 6.653, 9.719], [2.68, 3.471, 4.618], [8.074, 4.425, 5.893], [2.581, 7.331, 4.967], [3.958, 6.626, 3.122], [5.115, 9.336, 4.859], [9.011, 9.568, 6.274], [5.915, 4.234, 3.691], [6.843, 7.245, 4.825], [4.631, 11.495, 0.325], [7.851, 9.459, 4.168], [4.193, 2.127, 2.419], [8.854, 3.715, 2.594], [0.532, 5.589, 2.104], [0.119, 2.4, 7.477], [5.397, 11.772, 9.165], [1.654, 4.256, 7.755], [3.732, 9.179, 9.527], [11.0, 2.61, 3.199], [7.177, 2.146, 1.637], [1.795, 1.565, 5.952], [2.724, 7.39, 8.279], [10.833, 0.277, 3.813], [9.908, 6.443, 4.55], [6.247, 9.025, 7.733], [2.313, 0.062, 10.12], [1.459, 5.27, 5.57], [3.804, 11.221, 7.211], [4.649, 4.346, 0.724], [11.291, 0.692, 9.012], [6.174, 2.52, 10.417], [7.359, 0.855, 11.457], [11.016, 6.382, 0.513], [1.818, 3.775, 10.197], [11.55, 4.722, 4.255], [6.222, 5.832, 11.836], [6.915, 6.867, 1.925], [8.788, 9.748, 9.368], [6.868, 2.297, 7.613], [2.286, 0.444, 1.178], [0.999, 2.473, 1.783], [7.689, 1.803, 4.559]]}}, "run_times": ["melt and quenches on learned NEPs in LAMMPS, and an anneal on PET-MAD-S 1.6, 6 runs (100 atoms): 2,210 to 5,058 s each on 4 vCPUs (AMD EPYC, Intel Xeon).", "r²SCAN+rVV10 relaxation in VASP, 5 runs (100 atoms): 379 to 840 s each on 16 vCPUs (AMD EPYC, Intel Xeon).", "a step, with no result, 3 runs: 52 to 150 s each on 16 vCPUs (AMD EPYC, Intel Xeon).", "r²SCAN+rVV10 elastic constants in VASP, 5 runs (100 atoms): 679 to 1,589 s each on 16 vCPUs (AMD EPYC, Intel Xeon).", "HSE06 levels in VASP, 3 runs (100 atoms): 100 to 148 s each on 16 vCPUs (AMD EPYC).", "r²SCAN optical spectrum in VASP, 3 runs (100 atoms): 627 to 825 s each on 16 vCPUs (AMD EPYC, Intel Xeon)."]}